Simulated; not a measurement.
{"formula": "Rh5Ir", "space_group": "P4/mmm", "property": "optical response and colour of a metal", "method": {"name": "r²SCAN", "program": "dft", "known_error": "In our tests on 21 metals, its reflectance near 633 nm missed the measured one by 4 percentage points in the median, but by 19 to 28 in copper, TiN and AuAl₂, and in an earlier test by 38 in VN."}, "notes": ["The spectrum is that of independent particles, without local fields or spin–orbit coupling. The free electrons' damping isn't calculated, but taken as 0.1 eV. The transitions between bands are smeared by 0.1 eV, and their lifetimes, which would smooth peaks and dips, are left out.", "A reflectance is a flat surface's at normal incidence, and the colour is that of its mirror reflection in daylight. They and ε are means over polarisations. The film is free-standing and has that mean ε, and the sunlight is AM1.5G. The sphere is far smaller than the wavelength, and a value for a range is a mean over photon energy.", "The lowest plasmon is taken as the first energy at which ε₁ rises through zero with an ε₂ under 2, or under 5 if that zero is sharp. The strongest peak of energy loss can lie far higher. Over 8 eV ε₁ often grazes zero, so the plasmon can be many eV wide, and another zero could have counted. Its energy hasn't been tested against measurement."], "values": {"unscreened_plasma_energy_of_free_electrons_eV": 9.25, "least_unscreened_plasma_energy_over_polarisations_eV": 8.84, "polarisation_of_plasmon_and_onset": "none, as they are those of the mean ε", "lowest_plasmon_eV": 9.05, "interband_onset_eV": null, "reflectance_percent": {"450 nm": 77, "550 nm": 82, "633 nm": 82, "650 nm": 82}, "permittivity_at_633_nm": {"ε1": -38, "ε2": 36}, "interband_ε2": {"0.5 eV": 104, "0.75 eV": 65, "1 eV": 56, "1.25 eV": 52, "1.5 eV": 48, "2 eV": 33, "3 eV": 16, "5 eV": 3.9}, "plasmonic_quality_−ε1/ε2_at_633_nm": 1.1, "colour_CIELAB": {"L*": 92, "a*": -1, "b*": 3, "C*": 3}, "sunlight_absorbed_by_an_opaque_piece_percent": 17, "daylight_through_a_10_nm_film_percent": 10, "width_of_hyperbolic_range_eV": 0.0, "absorption_of_a_small_sphere_in_water_um2_per_um3": {"400 to 700 nm": 6.3, "700 to 1350 nm": 1.5}, "mean_interband_ε2_from_800_to_2500_nm": 61}, "structure": {"cell": {"a": 2.692, "c": 11.423}, "sites": [["Rh", "1a", 0, 0, 0], ["Rh", "2g", 0, 0, 0.3339], ["Rh", "2h", 0.5, 0.5, 0.1654], ["Ir", "1d", 0.5, 0.5, 0.5]], "relaxed_in": "r²SCAN", "starting_structure": "a calculated one from the Alexandria database"}, "ground_state": {"method": "r²SCAN", "program": "dft", "energy_above_hull_meV_per_atom": 7, "magnetic_order": "none"}, "notes_on_the_results": {"notes": ["The free electrons' plasma energy is 9.25 eV (9.4 across c and 8.8 along c). With the transitions between bands, the lowest plasmon lies at 9.05 eV, where the mean ε₁ rises through zero and ε₂, with the free electrons' part, is 1.5.", "The mean ε₂ of the transitions between bands is already over 1 at 0.3 eV, the lowest energy that is looked at, so no onset is given. A clear window, in which it stays under 1 just above the plasmon, is looked for only where the plasmon lies under 5 eV.", "The absorption of a small sphere of it in water has no strong, clear peak between 0.5 and 5 eV, but rises to 79 μm² per μm³ by 5 eV. The sphere's plasmon needs ε₁ near −3.5 and a small ε₂."]}, "run_times": {"this_property": ["r²SCAN single point with independent-particle optics (6 atoms, 768 k-points, 192-point k-mesh for the optics, 113 bands, k·p interpolation between the k-points): 89 s on 4 vCPUs (Intel Xeon)."]}}